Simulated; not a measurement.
{"molecule": "OH", "what": "The cross section and rate for the ionisation of hydroxyl radical by electrons, with its polarisability, in the gas", "formula": "HO", "about": "Each species is calculated as one molecule in vacuum, in its lowest form found. Molecules are chosen to fill series, and some have never been made.", "series": ["The ions of MH, in the gas", "The ions of OX, in the gas"], "method": {"structure": "The lowest form found of the neutral, a doublet, from starts that the learned potential OrbMol-v2 proposed. It was relaxed in ωB97X-D3(BJ), in PySCF.", "cross_section": "The binary-encounter-Bethe (BEB) model of Kim and Rudd (Phys. Rev. A 50, 3954), a formula with no fitted constant, on the binding and kinetic energies of Hartree–Fock orbitals from PySCF 2.15.1. Those are in def2-TZVP. The level with the largest share (100%) of the orbital that ωB97X-D3(BJ)'s ion lacks is moved to ωB97M-V's vertical ionisation energy, as is any that lies above that, and the others keep Hartree–Fock's energies, which are often too deep. The rates depend strongly on those levels, so they're rougher than the peak. It's the total over all the ions that a collision gives, but leaves out excitation followed by autoionisation. Orbitals of like energies are listed together.", "on_G₀W₀'s_levels": "The same sum, on ωB97X-D3(BJ)'s orbitals in that basis, with their binding energies from PySCF's G₀W₀ (density-fitted, by analytic continuation), and with no level moved. Each estimates a band of the photoelectron spectrum, without spin–orbit coupling, though beyond about 20 eV a real band often breaks up into satellites. Levels that DFT puts deeper than 40 eV only keep DFT's energies, and are marked so. A level's make-up is Löwdin's, in the free atoms' orbitals. Each spin has levels of its own, which only roughly stand for the ion's multiplets.", "dipole_and_polarisability": "ωB97M-V without its VV10 term, in PySCF, with all electrons in x2c-TZVPPall and diffuse functions. The polarisability is the electronic part alone, from the dipole in small static fields."}, "checks_against_measurements": ["On 13 measured peak cross sections of main-group molecules (etchants, CO2 and halides of Si, Ga, Ge and Sn), BEB on Hartree–Fock's levels is off by a mean of 1.54 Å² (20.6%), and it misses the limits that were set beforehand (20% in values, 50% in their differences, and 85% of those with the right sign). Its mean signed error is -9.8%, and its largest is 3.71 Å². Its differences between related molecules are 38% off, and 10 of the 11 that are clearly not zero have the right sign. On those 13, BEB on G₀W₀'s levels is off by 22.7%, and misses the limits too. On 7 more (alcohols, oxides of nitrogen and C2H2), which are too few to judge, the two are off by 12.5% and 20.6%, or 16.1% and 19.5% with a rough value for SiMe4.", "The rates, and the cross sections away from the peak, aren't checked.", "On 240 measured photoelectron bands up to 20 eV, of 50 small closed-shell molecules with no metal (matched in order), G₀W₀ is off by a mean of 0.24 eV (1.6%) and at most 1.0 eV, which passes the limit of 3% that was set beforehand. On 58 measured first bands of closed shells, many with heavy atoms, G₀W₀ is off by a mean of 0.15 eV (1.3%) and at most 0.5 eV, which passes the limit of 3% that was set beforehand. Radicals' aren't checked.", "On 16 measured polarisabilities (of hydrides, halides, three metallocenes and OsO4), ωB97M-V is off by a mean of 0.31 Å³ (3.6%), which passes the limit of 6% that was set beforehand, as do its trends. It had no case like this one, so this counts as unchecked."], "vertical_ionisation_energy_eV": {"ωB97M-V": 13.08, "PBE0-D3(BJ)": 13.07, "r²SCAN-D4": 13.11, "B2GP-PLYP-D3(BJ)": 13.03, "CCSD(T)": 13.02}, "Hartree–Fock_orbitals_[binding_eV,kinetic_eV,electrons]": [[13.9, 62.6, 1, "moved to the ionisation energy"], [15.2, 65.4, 1], [17.3, 56.0, 1], [17.9, 68.6, 1], [18.5, 57.6, 1], [33.4, 72.7, 1], [37.7, 79.2, 1], [561.0, 794.6, 2]], "BEB_cross_section_Å²": {"15 eV": 0.0442, "20 eV": 0.306, "30 eV": 0.889, "50 eV": 1.5, "70 eV": 1.74, "100 eV": 1.82, "200 eV": 1.61, "500 eV": 1.03, "1000 eV": 0.643}, "its_peak": {"eV": 102, "Å²": 1.82}, "BEB_rate_coefficient_for_Maxwellian_electrons_m³_per_s": {"kT = 2 eV": {"value": 7.7e-18, "with_the_methods'_highest_and_lowest_ionisation_energies": [7.6e-18, 7.9e-18]}, "kT = 3 eV": {"value": 1.1e-16, "with_the_methods'_highest_and_lowest_ionisation_energies": [1.1e-16, 1.1e-16]}, "kT = 5 eV": {"value": 1.1e-15, "with_the_methods'_highest_and_lowest_ionisation_energies": [1.1e-15, 1.1e-15]}, "kT = 10 eV": {"value": 8.4e-15, "with_the_methods'_highest_and_lowest_ionisation_energies": [8.4e-15, 8.4e-15]}}, "on_G₀W₀'s_levels": {"G₀W₀_levels_[binding_eV,kinetic_eV,electrons,make-up]": [[13.0, 63.4, 1, "100% O 2p"], [13.9, 65.5, 1, "100% O 2p"], [15.9, 68.4, 1, "100% O 2p"], [16.8, 58.3, 1, "73% O 2p"], [17.7, 59.5, 1, "75% O 2p"], [31.1, 74.3, 1, "77% O 2s"], [33.2, 78.4, 1, "80% O 2s"], [524.5, 793.9, 2, "100% O 1s", "DFT's"]], "BEB_cross_section_Å²": {"15 eV": 0.0654, "20 eV": 0.4, "30 eV": 1.02, "50 eV": 1.67, "70 eV": 1.92, "100 eV": 1.99, "200 eV": 1.74, "500 eV": 1.11, "1000 eV": 0.691}, "its_peak": {"eV": 98, "Å²": 1.99}, "BEB_rate_coefficient_for_Maxwellian_electrons_m³_per_s": {"kT = 2 eV": 1e-17, "kT = 3 eV": 1.4e-16, "kT = 5 eV": 1.4e-15, "kT = 10 eV": 9.8e-15}, "agreement": "Its first level, at 13.04 eV, is within 1% of ωB97M-V's vertical ionisation energy. Its peak is 9% above that on Hartree–Fock's levels, and its rate at kT = 3 eV is 29% above theirs."}, "in_ωB97M-V": {"dipole_moment_D": 1.68, "mean_polarisability_Å³": 1.08}, "atoms_in_ωB97X-D3(BJ)_Å": "O 0.000 0.000 0.000; H -0.974 0.039 -0.012", "run_times": ["ωB97X-D3(BJ) relaxations of a neutral species, with its vibrations, and its single points in four functionals and with spin–orbit coupling, and its ions at that structure, its Hartree–Fock orbitals and its dipole in small fields, in PySCF (2 atoms): 21 s on 4 vCPUs (AMD EPYC).", "ωB97X-D3(BJ) single points of a neutral and its cation, with the neutral's Hartree–Fock orbitals and G0W0 levels, in PySCF (2 atoms): 8 s on 4 vCPUs (AMD EPYC)."]}